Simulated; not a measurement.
{"formula": "KFe3(SeO4)2(OH)6", "space_group": "R-3m", "property": "electric field gradients and quadrupole couplings", "method": {"name": "r²SCAN+U (U = 2.5 eV on Fe)", "program": "dft", "known_error": "In our tests on 74 crystals, none a known magnet or with a U, 83 quadrupole couplings lay typically 10% from the measured ones, but small ones can be far off, and in four salts with nearly degenerate d orbitals Fe's Mössbauer splittings were mostly 1.6 to 3 times too large."}, "notes": ["The gradients are for atoms at rest. Vzz is the tensor's principal value of largest size. A coupling is the size of eQVzz/h, for the isotope's tabulated quadrupole moment Q (Stone, IAEA, INDC(NDS)-0833, 2021). A site's number counts its element's sites in the structure's order.", "Our tests had no ²H. Where water or a CH₃, NH₃ or NH₄ group turns, a measured coupling is an average, and can be far smaller.", "The remaining notes are on the crystal's structure and ground state.", "In our tests on oxides, the gap in r²SCAN with a U missed measured ones by 0.5 eV on average, and was about as often too wide as too narrow.", "r²SCAN+U can choose the wrong magnetic order, or give one to a crystal that really has none."], "caution": "Some of these results are doubtful; see the notes after them.", "structure": {"cell": {"a": 7.427, "c": 17.516}, "sites": [["K", "3a", 0, 0, 0], ["Fe", "9d", 0.5, 0, 0.5], ["H", "18h", 0.1383, 0.8617, 0.55], ["Se", "6c", 0, 0, 0.312], ["O", "6c", 0, 0, 0.4052], ["O", "18h", 0.121, 0.879, 0.7199], ["O", "18h", 0.1258, 0.8742, 0.1393]], "relaxed_in": "r²SCAN+U (U = 2.5 eV on Fe)", "starting_structure": "a measured one from the Crystallography Open Database"}, "values": {"sites": {"K": {"Vzz_1e21_V_per_m2": -0.53, "asymmetry": 0.04, "Vzz_axis": "at 69° to its shortest bond (to O)", "isotope": "39K", "quadrupole_coupling_size_MHz": 0.779, "highest_NQR_line_MHz": 0.39}, "Fe": {"Vzz_1e21_V_per_m2": 6.26, "asymmetry": 0.24}, "H": {"Vzz_1e21_V_per_m2": 3.79, "asymmetry": 0.07, "isotope": "2H", "quadrupole_coupling_size_MHz": 0.262, "highest_NQR_line_MHz": 0.201}, "Se": {"Vzz_1e21_V_per_m2": -3.54, "asymmetry": 0.01}, "O1": {"Vzz_1e21_V_per_m2": 17.9, "asymmetry": 0.0, "isotope": "17O", "quadrupole_coupling_size_MHz": 11.1, "highest_NQR_line_MHz": 3.32}, "O2": {"Vzz_1e21_V_per_m2": 17.1, "asymmetry": 0.25, "isotope": "17O", "quadrupole_coupling_size_MHz": 10.6, "highest_NQR_line_MHz": 3.13}, "O3": {"Vzz_1e21_V_per_m2": 10.3, "asymmetry": 0.89, "isotope": "17O", "quadrupole_coupling_size_MHz": 6.39, "highest_NQR_line_MHz": 1.72}}}, "ground_state": {"method": "r²SCAN+U", "program": "dft", "energy_above_hull_meV_per_atom": 0, "magnetic_order": "ferrimagnetic", "kind_of_order_is_decided_in_this_method": false}, "notes_on_the_results": {"notes": ["The gradients are those of the magnetic state, whose order, uneven filling of the orbitals or slight distortion can give a site a gradient or an asymmetry that the structure's symmetry forbids. Where it makes a site's atoms differ, the largest is given. Vzz runs from +5.87 to +6.26 at Fe and from −10.1 to +10.3 at O3. An NQR line leaves out the hyperfine field of that order, which would split it.", "Where the asymmetry is near 1, Vzz's sign and axis say little.", "The remaining notes are on the crystal's structure and ground state.", "The magnetic order is undecided, since the lowest states are too close to rank with confidence.", "The gap depends on the order: in r²SCAN+U and on the same k-points, another state, with opposed spins and no net moment, has a gap that is 0.34 eV wider.", "A non-collinear magnetic order, of which none was calculated, is likely to be lower.", "In its magnetic order, a distortion shifts atoms by up to 0.01 Å, which is averaged out in the structure that is given."]}, "run_times": {"this_property": ["r²SCAN+U single point with electric field gradients (26 atoms, 6×6×6 k-mesh, spin-polarised): 40 s on 16 vCPUs (AMD EPYC)."]}}